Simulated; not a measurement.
{"series": "Core levels after adsorption of SiBr4 on bare silicides and aluminides", "what_changes": "the compound", "about": "These values are gathered from the members' own records, and the series may have further members that aren't given here. A pair of members is compared in the methods that have both. The methods disagree on it if two put it in opposite orders, each by more than any stated margin, and it's otherwise too close to tell if one is within that margin. Signs are counted likewise. A percentage is null where the mean size is within the margin. Agreement between methods doesn't show that they're right.", "quantities": [{"quantity": "Si 2p3/2 binding energy from the Fermi level, in eV", "methods_and_checks": ["Plane-wave PAW DFT in VASP 6.6.1, as the difference of total energies with and without a core hole, corrected on a surface for the hole's periodic images. Each functional takes the same structure, which r²SCAN+rVV10 in our DFT code relaxed, mostly from a learned potential's proposal. Each element's binding energies are tied to one measured line, so the functionals' agreement on their size shows little, and it's their changes between members that test them. The runs have a frozen core, and on our test molecules r²SCAN's 2p shifts of Al, Si, P and S were on average 6 to 7% larger than all-electron PySCF's, by up to 0.6 eV, and some metals' were off by as large a share or more. A small shift whose initial- and final-state parts nearly cancel can be off by a larger one. A member with unlike atoms of an element gives the sort that its note names. Unless the quantity names an element, that atom can be of another element from one member to the next, as the one that binds comes first. Outside metals each face has its own zero, its vacuum level, so a change of binding energy between faces includes that of their potentials, and spectra wouldn't show it as it stands. Members can differ in their site and coverage, and their own records have the known errors."], "members": [{"member": "bare NiSi(010), in the setting Pnma, whose b is the shortest axis", "note": "2p3/2 of Si in SiBr4, bonded to 4 Br; its sort is unchecked against measurements", "r²SCAN": 102.75, "RPBE": 102.49, "PBEsol": 102.53}, {"member": "bare RuAl(110)", "note": "2p3/2 of Si in SiBr4, bonded to 4 Br; its sort is unchecked against measurements", "r²SCAN": 102.4, "RPBE": 102.16, "PBEsol": 102.22}], "agreement": {"margin": 0.1, "all methods": {"on_each_member's_sign": {"agree": 2, "disagree": 0}, "on_each_pair's_order": {"agree": 1, "disagree": 0}}, "RPBE against r²SCAN": {"on_each_member's_sign": {"agree": 2, "disagree": 0}, "on_each_pair's_order": {"agree": 1, "disagree": 0}, "mean_difference": -0.25, "mean_absolute_difference_as_percent_of_the_mean_size": 0.2, "mean_absolute_difference_in_changes_between_members_as_percent_of_their_mean_size": 5.7}, "PBEsol against r²SCAN": {"on_each_member's_sign": {"agree": 2, "disagree": 0}, "on_each_pair's_order": {"agree": 1, "disagree": 0}, "mean_difference": -0.2, "mean_absolute_difference_as_percent_of_the_mean_size": 0.2, "mean_absolute_difference_in_changes_between_members_as_percent_of_their_mean_size": 11.4}}}, {"quantity": "shift from free SiBr4's Si bonded to 4 Br, in eV", "methods_and_checks": ["Plane-wave PAW DFT in VASP 6.6.1, as the difference of total energies with and without a core hole, corrected on a surface for the hole's periodic images. Each functional takes the same structure, which r²SCAN+rVV10 in our DFT code relaxed, mostly from a learned potential's proposal. Each element's binding energies are tied to one measured line, so the functionals' agreement on their size shows little, and it's their changes between members that test them. The runs have a frozen core, and on our test molecules r²SCAN's 2p shifts of Al, Si, P and S were on average 6 to 7% larger than all-electron PySCF's, by up to 0.6 eV, and some metals' were off by as large a share or more. A small shift whose initial- and final-state parts nearly cancel can be off by a larger one. A member with unlike atoms of an element gives the sort that its note names. Unless the quantity names an element, that atom can be of another element from one member to the next, as the one that binds comes first. Outside metals each face has its own zero, its vacuum level, so a change of binding energy between faces includes that of their potentials, and spectra wouldn't show it as it stands. Members can differ in their site and coverage, and their own records have the known errors."], "members": [{"member": "bare NiSi(010), in the setting Pnma, whose b is the shortest axis", "note": "2p3/2 of Si in SiBr4, bonded to 4 Br; counted from free SiBr4's Si bonded to 4 Br; its sort is unchecked against measurements", "r²SCAN": -2.18, "RPBE": -2.3, "PBEsol": -2.21}, {"member": "bare RuAl(110)", "note": "2p3/2 of Si in SiBr4, bonded to 4 Br; counted from free SiBr4's Si bonded to 4 Br; its sort is unchecked against measurements", "r²SCAN": -2.51, "RPBE": -2.59, "PBEsol": -2.46}], "agreement": {"margin": 0.1, "all methods": {"on_each_member's_sign": {"agree": 2, "disagree": 0}, "on_each_pair's_order": {"agree": 1, "disagree": 0}}, "RPBE against r²SCAN": {"on_each_member's_sign": {"agree": 2, "disagree": 0}, "on_each_pair's_order": {"agree": 1, "disagree": 0}, "mean_difference": -0.1, "mean_absolute_difference_as_percent_of_the_mean_size": 4.3, "mean_absolute_difference_in_changes_between_members_as_percent_of_their_mean_size": 12.1}, "PBEsol against r²SCAN": {"on_each_member's_sign": {"agree": 2, "disagree": 0}, "on_each_pair's_order": {"agree": 1, "disagree": 0}, "mean_difference": 0.01, "mean_absolute_difference_as_percent_of_the_mean_size": 1.7, "mean_absolute_difference_in_changes_between_members_as_percent_of_their_mean_size": 24.2}}}, {"quantity": "Br 3d5/2 binding energy from the Fermi level, in eV", "methods_and_checks": ["Plane-wave PAW DFT in VASP 6.6.1, as the difference of total energies with and without a core hole, corrected on a surface for the hole's periodic images. Each functional takes the same structure, which r²SCAN+rVV10 in our DFT code relaxed, mostly from a learned potential's proposal. Each element's binding energies are tied to one measured line, so the functionals' agreement on their size shows little, and it's their changes between members that test them. The runs have a frozen core, and on our test molecules r²SCAN's 2p shifts of Al, Si, P and S were on average 6 to 7% larger than all-electron PySCF's, by up to 0.6 eV, and some metals' were off by as large a share or more. A small shift whose initial- and final-state parts nearly cancel can be off by a larger one. A member with unlike atoms of an element gives the sort that its note names. Unless the quantity names an element, that atom can be of another element from one member to the next, as the one that binds comes first. Outside metals each face has its own zero, its vacuum level, so a change of binding energy between faces includes that of their potentials, and spectra wouldn't show it as it stands. Members can differ in their site and coverage, and their own records have the known errors."], "members": [{"member": "bare NiSi(010), in the setting Pnma, whose b is the shortest axis", "note": "3d5/2 of Br in SiBr4, bonded to Si, and to Ni of the surface; its sort is unchecked against measurements", "r²SCAN": 70.53, "RPBE": 70.45, "PBEsol": 70.42}, {"member": "bare RuAl(110)", "note": "3d5/2 of Br in SiBr4, bonded to Si, and to Ru of the surface; its sort is unchecked against measurements", "r²SCAN": 70.48, "RPBE": 70.41, "PBEsol": 70.38}], "agreement": {"margin": 0.1, "all methods": {"on_each_member's_sign": {"agree": 2, "disagree": 0}, "on_each_pair's_order": {"agree": 0, "disagree": 0, "too_close_to_tell": 1}}, "RPBE against r²SCAN": {"on_each_member's_sign": {"agree": 2, "disagree": 0}, "on_each_pair's_order": {"agree": 0, "disagree": 0, "too_close_to_tell": 1}, "mean_difference": -0.075, "mean_absolute_difference_as_percent_of_the_mean_size": 0.1, "mean_absolute_difference_in_changes_between_members_as_percent_of_their_mean_size": null}, "PBEsol against r²SCAN": {"on_each_member's_sign": {"agree": 2, "disagree": 0}, "on_each_pair's_order": {"agree": 0, "disagree": 0, "too_close_to_tell": 1}, "mean_difference": -0.105, "mean_absolute_difference_as_percent_of_the_mean_size": 0.1, "mean_absolute_difference_in_changes_between_members_as_percent_of_their_mean_size": null}}}, {"quantity": "shift from free SiBr4's Br bonded to Si, in eV", "methods_and_checks": ["Plane-wave PAW DFT in VASP 6.6.1, as the difference of total energies with and without a core hole, corrected on a surface for the hole's periodic images. Each functional takes the same structure, which r²SCAN+rVV10 in our DFT code relaxed, mostly from a learned potential's proposal. Each element's binding energies are tied to one measured line, so the functionals' agreement on their size shows little, and it's their changes between members that test them. The runs have a frozen core, and on our test molecules r²SCAN's 2p shifts of Al, Si, P and S were on average 6 to 7% larger than all-electron PySCF's, by up to 0.6 eV, and some metals' were off by as large a share or more. A small shift whose initial- and final-state parts nearly cancel can be off by a larger one. A member with unlike atoms of an element gives the sort that its note names. Unless the quantity names an element, that atom can be of another element from one member to the next, as the one that binds comes first. Outside metals each face has its own zero, its vacuum level, so a change of binding energy between faces includes that of their potentials, and spectra wouldn't show it as it stands. Members can differ in their site and coverage, and their own records have the known errors."], "members": [{"member": "bare NiSi(010), in the setting Pnma, whose b is the shortest axis", "note": "3d5/2 of Br in SiBr4, bonded to Si, and to Ni of the surface; counted from free SiBr4's Br bonded to Si; its sort is unchecked against measurements", "r²SCAN": -1.29, "RPBE": -1.45, "PBEsol": -1.38}, {"member": "bare RuAl(110)", "note": "3d5/2 of Br in SiBr4, bonded to Si, and to Ru of the surface; counted from free SiBr4's Br bonded to Si; its sort is unchecked against measurements", "r²SCAN": -1.32, "RPBE": -1.46, "PBEsol": -1.35}], "agreement": {"margin": 0.1, "all methods": {"on_each_member's_sign": {"agree": 2, "disagree": 0}, "on_each_pair's_order": {"agree": 0, "disagree": 0, "too_close_to_tell": 1}}, "RPBE against r²SCAN": {"on_each_member's_sign": {"agree": 2, "disagree": 0}, "on_each_pair's_order": {"agree": 0, "disagree": 0, "too_close_to_tell": 1}, "mean_difference": -0.15, "mean_absolute_difference_as_percent_of_the_mean_size": 11.5, "mean_absolute_difference_in_changes_between_members_as_percent_of_their_mean_size": null}, "PBEsol against r²SCAN": {"on_each_member's_sign": {"agree": 2, "disagree": 0}, "on_each_pair's_order": {"agree": 0, "disagree": 0, "too_close_to_tell": 1}, "mean_difference": -0.06, "mean_absolute_difference_as_percent_of_the_mean_size": 4.6, "mean_absolute_difference_in_changes_between_members_as_percent_of_their_mean_size": null}}}, {"quantity": "shift from the substrate's own line, of a surface atom that the species has changed, in eV", "methods_and_checks": ["Plane-wave PAW DFT in VASP 6.6.1, as the difference of total energies with and without a core hole, corrected on a surface for the hole's periodic images. Each functional takes the same structure, which r²SCAN+rVV10 in our DFT code relaxed, mostly from a learned potential's proposal. Each element's binding energies are tied to one measured line, so the functionals' agreement on their size shows little, and it's their changes between members that test them. The runs have a frozen core, and on our test molecules r²SCAN's 2p shifts of Al, Si, P and S were on average 6 to 7% larger than all-electron PySCF's, by up to 0.6 eV, and some metals' were off by as large a share or more. A small shift whose initial- and final-state parts nearly cancel can be off by a larger one. A member with unlike atoms of an element gives the sort that its note names. Unless the quantity names an element, that atom can be of another element from one member to the next, as the one that binds comes first. Outside metals each face has its own zero, its vacuum level, so a change of binding energy between faces includes that of their potentials, and spectra wouldn't show it as it stands. Members can differ in their site and coverage, and their own records have the known errors."], "members": [{"member": "bare NiSi(010), in the setting Pnma, whose b is the shortest axis", "note": "2p3/2 of surface Ni bonded to 4 Si, and to Br of the species; its sort is unchecked against measurements", "r²SCAN": -0.84, "RPBE": -0.81, "PBEsol": -0.79}, {"member": "bare RuAl(110)", "note": "3d5/2 of surface Ru bonded to 6 Al and 4 Ru, and to Br of the species; its sort is unchecked against measurements", "r²SCAN": 0.02, "RPBE": 0.01, "PBEsol": 0.03}], "agreement": {"margin": 0.1, "all methods": {"on_each_member's_sign": {"agree": 1, "disagree": 0, "too_close_to_tell": 1}, "on_each_pair's_order": {"agree": 1, "disagree": 0}}, "RPBE against r²SCAN": {"on_each_member's_sign": {"agree": 1, "disagree": 0, "too_close_to_tell": 1}, "on_each_pair's_order": {"agree": 1, "disagree": 0}, "mean_difference": 0.01, "mean_absolute_difference_as_percent_of_the_mean_size": 4.7, "mean_absolute_difference_in_changes_between_members_as_percent_of_their_mean_size": 4.7}, "PBEsol against r²SCAN": {"on_each_member's_sign": {"agree": 1, "disagree": 0, "too_close_to_tell": 1}, "on_each_pair's_order": {"agree": 1, "disagree": 0}, "mean_difference": 0.03, "mean_absolute_difference_as_percent_of_the_mean_size": 7.0, "mean_absolute_difference_in_changes_between_members_as_percent_of_their_mean_size": 4.7}}}]}